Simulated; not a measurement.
{"formula": "Cs2MnTiSe4", "space_group": "Fddd", "property": "lattice thermal conductivity", "of": {"temperature_K": 300}, "method": {"name": "the phonons' Boltzmann equation with three-phonon, four-phonon and isotope scattering but none by spins, and wave-like tunnelling between branches, on forces from r²SCAN+rVV10", "program": "The DFT code, phono3py 4.13 and FourPhonon 1.3, with our own scripts for the force constants", "known_error": "In our test of r²SCAN near 300 K on 44 crystals that are bonded in three dimensions, it lay typically 13% above single crystals' measured values and 50% above polycrystals', and one in ten was off by a factor of 2. None of those was a metal or a magnet, or held hydrogen."}, "notes": ["The crystal is taken as perfectly ordered, and any mixing of its elements on one kind of site, as in a solid solution, would usually lower the conductivity, and greatly if their masses differ widely.", "The conductivity is a mean over directions, for the perfect lattice as it is at 0 K, whether or not that survives to this temperature.", "The force constants were fitted to the forces in 86 randomly displaced supercells, with Born charges found by perturbation theory with PBEsol+U, on the crystal as relaxed in that, with a U of 3.9 eV on Mn.", "The forces are those of the antiferromagnetic state that was calculated, at 0 K. Heat that the spins carry is left out, and so is their scattering of phonons. That scattering would lower the lattice's part, above all where the spins are disordered. In our test at 300 K, MnF₂, MnO and MnTe, and NiO and Fe₂O₃ with a U, came out at 0.7 to 1.4 times their measured conductivities, but Cr₂O₃ at 3.4 times.", "The strongest bonds set the cubic forces' share, which says little of a loosely held atom.", "The carriers' medians are weighted by the heat that each mode carries, and that of the free path needn't be the product of the other two. These medians follow whichever modes still carry the heat, so more scattering can raise them.", "The carriers' speed along a direction is only its part that way, and the figures that name no direction are of the mean.", "Branches are counted from the lowest at each wavevector.", "The phonons' mesh has 540 wavevectors, and a listed mode's share of the heat is that of all its equivalent wavevectors together. The modes nearest Γ also stand for the longer waves that the mesh misses, so their shares, and those of the lowest frequencies, depend on the mesh. The four-phonon rates are sampled at random, so the lifetime and share of a mode that is scattered mostly that way can be far off.", "Tunnelling between branches is in the conductivity, and is left out of the shares of the heat and of the medians.", "The heat capacity and the diffusivity too are the vibrations' alone.", "Wavevectors q are in the reciprocal axes of the conventional cell.", "The remaining notes are on the crystal's structure and ground state.", "Without a U, the gap in r²SCAN+rVV10 of a compound with moments on an open d shell can be several times too narrow.", "r²SCAN+rVV10 can choose the wrong magnetic order, or give one to a crystal that really has none."], "caution": "Some of these results are doubtful; see the notes after them.", "values": {"conductivity_W_per_m_K": 0.64, "conductivity_by_axis_W_per_m_K": {"a": 1.2, "b": 0.42, "c": 0.26}, "isotopically_pure_conductivity_W_per_m_K": 0.65, "conductivity_in_100_nm_grains_W_per_m_K": 0.58, "conductivity_by_axis_within_one_100_nm_grain_W_per_m_K": {"a": 1.2, "b": 0.35, "c": 0.23}, "frequency_below_which_heat_is_carried_in_100_nm_grains_cm-1": {"50%": 39, "90%": 137}, "percent_of_heat_by_the_lowest_three_branches_in_100_nm_grains": 36, "lattice_thermal_diffusivity_mm2_per_s": 0.55, "isochoric_heat_capacity_MJ_per_m3_K": 1.16, "heat_carriers": {"median_free_path_nm": 4.6, "median_speed_km_per_s": 1.5, "median_lifetime_ps": 3.6, "percent_of_heat_capacity_that_carries_half_the_heat": 3.6}, "heat_carriers_along_the_best_direction": {"median_speed_km_per_s": 1.5, "median_lifetime_ps": 2.5, "percent_of_heat_capacity_that_carries_half_the_heat": 3.4}, "heat_carriers_along_the_worst_direction": {"median_speed_km_per_s": 0.86, "median_lifetime_ps": 6.7, "percent_of_heat_capacity_that_carries_half_the_heat": 0.37}, "frequency_below_which_heat_is_carried_cm-1": {"50%": 33, "90%": 137}, "percent_of_heat_by_frequency_cm-1": {"0 to 25": 34, "25 to 50": 26, "50 to 75": 8, "75 to 100": 10, "100 to 125": 5, "125 to 150": 9, "150 to 175": 2, "175 to 200": 0, "200 to 225": 1, "225 to 250": 3, "over 250": 2}, "percent_of_heat_by_branch": {"1": 14, "2": 13, "3": 13, "4": 9, "5": 5, "6": 2, "7 to 48": 45}, "modes_that_carry_the_most_heat": [{"branch": 3, "at": "q = (0, 1/5, 0)", "equivalent_wavevectors": 2, "frequency_cm-1": 10, "speed_km_per_s": 2.2, "lifetime_ps": 64, "percent_of_heat": 2.7}, {"branch": 3, "at": "q = (1/9, 0, 0)", "equivalent_wavevectors": 2, "frequency_cm-1": 22, "speed_km_per_s": 3.4, "lifetime_ps": 15, "percent_of_heat": 2.0}, {"branch": 3, "at": "q = (1/9, 0, 1/3)", "equivalent_wavevectors": 4, "frequency_cm-1": 22, "speed_km_per_s": 2.8, "lifetime_ps": 11, "percent_of_heat": 1.6}, {"branch": 4, "at": "q = (1/9, 1/5, 1/3)", "equivalent_wavevectors": 8, "frequency_cm-1": 26, "speed_km_per_s": 2.8, "lifetime_ps": 6.3, "percent_of_heat": 1.5}, {"branch": 4, "at": "q = (1/9, 1/5, 0)", "equivalent_wavevectors": 4, "frequency_cm-1": 25, "speed_km_per_s": 3.1, "lifetime_ps": 8.1, "percent_of_heat": 1.5}, {"branch": 3, "at": "q = (0, 0, 1/3)", "equivalent_wavevectors": 2, "frequency_cm-1": 11, "speed_km_per_s": 2.5, "lifetime_ps": 25, "percent_of_heat": 1.2}, {"branch": 2, "at": "q = (1/9, 1/5, 1/3)", "equivalent_wavevectors": 8, "frequency_cm-1": 14, "speed_km_per_s": 1.6, "lifetime_ps": 15, "percent_of_heat": 1.2}, {"branch": 1, "at": "q = (1/9, 0, 1/3)", "equivalent_wavevectors": 4, "frequency_cm-1": 11, "speed_km_per_s": 2.0, "lifetime_ps": 12, "percent_of_heat": 0.9}], "heat_capacity_weighted_anharmonic_linewidth_percent_of_frequency": 3.5, "cubic_forces_at_classical_thermal_displacements_percent_of_harmonic": 20, "four_phonon_percent_of_heat_carrying_phonons_scattering": 16, "tunnelling_percent_of_conductivity": 17}, "structure": {"origin_choice": 2, "cell": {"a": 6.081, "b": 14.153, "c": 25.186}, "sites": [["Cs", "16g", 0.125, 0.125, 0.3017], ["Mn", "8a", 0.125, 0.125, 0.125], ["Ti", "8b", 0.125, 0.125, 0.625], ["Se", "32h", 0.1117, 0.278, 0.8218]], "relaxed_in": "r²SCAN+rVV10", "starting_structure": "a guess, made by putting other elements into another crystal's structure, and relaxing or resizing it with learned potentials"}, "ground_state": {"method": "r²SCAN+rVV10", "program": "dft", "energy_above_hull_meV_per_atom": 5, "magnetic_order": "antiferromagnetic"}, "notes_on_the_results": {"notes": ["The conductivity would be 18% higher without four-phonon scattering, and unchanged in the relaxation-time approximation.", "Our own correction for the longest sound waves, which phono3py's mesh samples poorly, gives 6% of the conductivity.", "The grains' walls are taken to scatter every phonon. The conductivity in grains includes 0.11 W/(m K) of tunnelling, which was calculated again with the walls' scattering added to the modes' widths. The values by axis within one grain include tunnelling.", "Tunnelling isn't calculated again for the mean values without four-phonon scattering and with one isotope of each element, but is held at 0.11 W/(m K).", "By the fitted force constants, the lowest optical mode at Γ is 16 cm⁻¹, moving the atoms mostly along a, with 54% of its kinetic energy on Se and 32% on Cs; and the lowest mode of the waves that double the cell, at the zone-boundary point q = (0, 0, 1), is 5 cm⁻¹, with 51% of its kinetic energy on Se and 33% on Cs. Under 40 cm⁻¹ the fit can be off by tens of cm⁻¹, and can hide a weak instability. A mode can be low because its atoms are heavy, so these shares needn't show which atom is held most loosely.", "In its harmonic spectrum, by frozen waves, a mode at Γ or on the zone's boundary is too soft, beside the calculation's noise, to be sure of its frequency or that it's real."]}, "run_times": {"this_property": ["Drawing of randomly displaced supercells: 1 s on 4 vCPUs (AMD EPYC).", "r²SCAN+rVV10 single point, 90 runs (spin-polarised): from 22 s (48 atoms, 6 k-points) to 6.0 min (80 atoms, 6 k-points) on 16 vCPUs (Intel Xeon), summing to 2.0 h.", "PBEsol+U single point, 2 runs (16 atoms, spin-polarised): 37 s (20 k-points) and 89 s (80 k-points) on 4 vCPUs (Intel Xeon).", "PBEsol+U relaxation (16 atoms, 20 k-points, spin-polarised, 6 steps): 34 s on 16 vCPUs (Intel Xeon).", "PBEsol+U single point with band energies, 3 runs (16 atoms, 80 k-points, spin-polarised): from 38 s (bands at 46 k-points) to 40 s (bands at 19 k-points) on 16 vCPUs (Intel Xeon), summing to 1.9 min.", "PBEsol+U DFPT permittivity and Born charges with their ground state (16 atoms, 45 k-points, further k-points of its own for the field's response, spin-polarised): 97 s on 16 vCPUs (Intel Xeon).", "phono3py and FourPhonon, phonon Boltzmann transport with three-phonon scattering and randomly sampled four-phonon processes, after a fit of force constants to given forces (16 atoms, 540 three-phonon q-points): 5.8 min on 16 vCPUs (AMD EPYC).", "Together these used 35 vCPU-hours."]}}